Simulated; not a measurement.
{"formula": "Sr3GeO", "space_group": "Pnma", "property": "core-level binding energy in X-ray photoemission", "of": {"line": "Sr 3d5/2"}, "method": {"name": "HSE06 without the valence electrons' spin–orbit coupling, with a core electron taken out of one atom in a supercell of 40 atoms, and the valence electrons relaxed (ΔSCF)", "program": "dft", "known_error": "In our tests without moments, this calculation in HSE06 put 15 measured lines of elements past Ti too low by 0.4 to 2.8 eV, so only differences between one element's crystals should be set against measurements."}, "notes": ["The hole leaves the supercell charged. The DFT code adds 0.18 eV for its periodic images, with the electrons' permittivity of 11.4 to 11.5 that it gives in r²SCAN.", "Counted from the valence band's top, an energy tells as much of that top as of the atom's charge, and a spectrum that is counted from the Fermi level would lie higher.", "The sites of Sr are numbered as the structure lists them, and a value without a site is the mean over its atoms.", "The energies are the calculation's own, with no measured line to set their scale. In the supercell, the DFT code's search for a lower state of the electrons was off. Satellites, vibrations and surfaces are left out."], "caution": "The crystal's structure or ground state is in some doubt; see the notes after the results.", "structure": {"cell": {"a": 7.109, "b": 10.06, "c": 7.109}, "sites": [["Sr", "4c", 0.0073, 0.25, 0.0575], ["Sr", "8d", 0.2234, 0.0298, 0.7231], ["Ge", "4c", 0.4804, 0.25, -0.0045], ["O", "4a", 0, 0, 0]], "relaxed_in": "r²SCAN+rVV10", "starting_structure": "a measured one from the Crystallography Open Database"}, "values": {"binding_energy_from_the_valence_band_top_eV": 132.34, "binding_energy_from_the_valence_band_top_by_site_eV": {"Sr1": 132.33, "Sr2": 132.34}, "counted_from": "the valence band's top"}, "ground_state": {"method": "r²SCAN+rVV10", "program": "dft", "energy_above_hull_meV_per_atom": 0, "magnetic_order": "none"}, "notes_on_the_results": {"notes": ["The same calculation in plain r²SCAN gives a mean of 133.83 eV. Part of that difference is the core's own, and alike in all of the element's crystals.", "The remaining notes are on the crystal's structure and ground state.", "At its size, the gap in r²SCAN+rVV10 is typically 20 to 40% too narrow, by our tests, and can be under half the real one."]}, "run_times": {"this_property": ["HSE06 single point (20 atoms, 16 k-points): 28 s on 16 vCPUs (AMD EPYC).", "r²SCAN DFPT permittivity and Born charges with their ground state (20 atoms, 72 k-points, 392-point k-mesh for the density and further k-points of its own for the field's response): 4.2 min on 16 vCPUs (AMD EPYC).", "pydefect, image-charge correction: 1 s on 4 vCPUs (AMD EPYC).", "HSE06 ΔSCF core-level binding energy from a ground state and a spin-polarised core-hole run, 2 runs (40 atoms, 8 k-points): 28 to 34 min each on 32 vCPUs (AMD EPYC).", "r²SCAN+rVV10 single point (20 atoms, 16 k-points): 13 s on 4 vCPUs (AMD EPYC).", "r²SCAN single point (20 atoms, 16 k-points): 13 s on 4 vCPUs (AMD EPYC).", "r²SCAN ΔSCF core-level binding energy from a ground state and a spin-polarised core-hole run, 2 runs (40 atoms, 8 k-points): 68 to 94 s each on 16 vCPUs (AMD EPYC).", "Together these used 35 vCPU-hours."]}}